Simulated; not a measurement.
{"formula": "V4Ni2P3", "space_group": "Amm2", "property": "plasma frequency and Fermi velocity", "method": {"name": "r²SCAN", "program": "The DFT code and BoltzTraP2 26.3.1", "known_error": "In our tests on 28 metals, its plasma frequencies missed the measured ones by 13% in the median and were mostly too high, most of all in the magnets Fe and FeSn, at 1.7 and 2.6 times the measured."}, "notes": ["BoltzTraP2 interpolated the bands from 419 irreducible k-points. The sums over the Fermi surface are at 300 K, without spin–orbit coupling. The plasma frequency is Drude's, unscreened. All electrons are taken to have one mean free path λ, which isn't calculated. Correlations that make electrons heavier are left out.", "These are the figures of the magnetic order that is given, and can change much with that order.", "The remaining notes are on the crystal's structure and ground state.", "r²SCAN can give a metal moments that are too large, or that the real one lacks, and can choose the wrong order."], "values": {"plasma_frequency_eV": 1.29, "rms_fermi_velocity_1e5_m_per_s": 1.38, "resistivity_times_mean_free_path_1e-16_ohm_m2": 44.6, "lowest_plasma_frequency_eV": 1.1, "highest_plasma_frequency_eV": 1.44, "resistivity_times_mean_free_path_along_best_axis_1e-16_ohm_m2": 35.7, "resistivity_times_mean_free_path_along_worst_axis_1e-16_ohm_m2": 55.9}, "structure": {"cell": {"a": 3.389, "b": 10.503, "c": 6.044}, "sites": [["V", "2a", 0, 0, 0], ["V", "2b", 0.5, 0, 0.3338], ["V", "4d", 0, 0.1984, 0.377], ["Ni", "4e", 0.5, 0.1305, 0.7073], ["P", "2a", 0, 0, 0.6036], ["P", "4e", 0.5, 0.1693, 0.0724]], "relaxed_in": "r²SCAN", "starting_structure": "a calculated one, made by putting other elements into a structure from the Materials Project or the Crystallography Open Database and relaxing it with the learned potential PET-OMat"}, "ground_state": {"method": "r²SCAN", "program": "dft", "energy_above_hull_meV_per_atom": 12, "magnetic_order": "antiferromagnetic"}, "notes_on_the_results": {"notes": ["The plasma frequency is 1.44 eV along a, 1.30 along c and 1.10 along b, with a root mean square of 1.29. On their own k-mesh, these sums have 0.40 states per eV and atom at the Fermi level.", "The resistivity times λ is 35.7 × 10⁻¹⁶ Ω m² along a, 46.6 along c and 55.9 along b, with a harmonic mean of 44.6."]}, "run_times": {"this_property": ["r²SCAN single point with band energies, 5 runs (18 atoms, 432 k-points, spin-polarised): from 44 s (bands at 72 k-points) to 2.2 min (bands at 320 k-points) on 16 vCPUs (AMD EPYC), summing to 7.6 min.", "BoltzTraP2, band interpolation and Boltzmann transport, 3 runs (18 atoms, 16 bands): from 5 s (72 irreducible k-points) to 6 s (419 irreducible k-points) on 4 vCPUs (AMD EPYC), summing to 17 s.", "Together these used 2.1 vCPU-hours."]}}